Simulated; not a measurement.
{"series": "Guests making the same hops into vacancies of amorphous Ru₇₂B₂₈, in which only the guest changes", "guest": "Zn", "host": "amorphous Ru₇₂B₂₈", "what": "One Zn atom on a site of Ru, hopping into a vacancy of that site's element beside it. A real glass needn't diffuse by vacancies, which can close up, above all when it's warm.", "method": "Plane-wave PAW DFT in our DFT code, in neutral cells at the host's own lattice, with a Gaussian smearing of 0.1 eV and no vibrational terms. r²SCAN relaxed the atoms to about 0.025 eV/Å, and ran climbing-image elastic bands to 0.06, at the one k-point (¼, ¼, ¼) and without the program's default test that a top has only one unstable direction. Its energies are single points with a search for lower electronic states, on a shifted 2×2×2 mesh, with a smooth cutoff centred on 510 eV, and are extrapolated to no smearing. PBEsol and RPBE have the same structures, scaled to the host's volume in that functional, with no relaxation or search of their own, so a very low barrier can come out negative. They start from r²SCAN's state, or for a foreign guest from V to Ni afresh, with a moment on it.", "search": "The learned potential PET-MAD-S 1.6 tried 24 random vacancies, each with up to three of its nearest like atoms. 24 stayed open at both ends of a hop with a barrier, and each took its easiest such hop. r²SCAN ran 12 of them for the host's own atom, and these are among those that it confirmed. So they aren't a fair sample of all its sites, and probably favour that atom over a guest. A guest starts from that atom's band. The potential also relaxed three bowed paths for it, and r²SCAN ran the lowest that went another way, if that was about as low. Other neighbours' hops, and the vacancy's way back round the guest, weren't tried.", "definitions": "The substitution energy is that of exchanging a host atom for the guest, with both elements as reservoirs. It and the binding count from any lower state to which the host relaxed once its atom was put back (host_settled_by_eV). A vacancy's formation energy is against its own element too. The binding is positive where the guest makes the vacancy cheaper to form. The barrier is the path's top over its start. The activation over the host's own atom is the guest's barrier, less that atom's on the same hop and less the binding. An element's reference is its crystal, relaxed in each functional: hexagonal close-packed Zn; hexagonal close-packed Ru. A rate is (kT/h) exp(−barrier/kT), with that prefactor assumed, for a guest that is already at the start. It ignores the hop back, and so is no rate of diffusion. Neighbours lie within 0.45 Å of the sum of the two covalent radii. Charges and volumes are Bader's, and are null where the program warned of unstable basins at or beside the guest, and for Be, whose charges proved erratic. Moments are Hirshfeld's, and in a host that is otherwise no magnet a small one on the cell alone may be an artefact. atoms_near lists those within 3.6 Å of the guest, by their x, y and z from it in Å. band is at the one k-point, and gives each image's distance of the guest from its start in Å, and its energy in eV. Of the other bands, an unfinished one was usually stopped as too high, so its top is no saddle, and one to no well ends under 0.05 eV below its top. band's_warnings are the program's own codes. estimated_change_at_a_relaxed_volume_eV comes from the pressures and the bulk modulus, and isn't included in any value.", "lab_check": "This missed its check. In 16 cases in Pd–Cu–Si and Fe–Ni–B glasses, changes between guests in the main method's mean activation over the host's own atom were set against those in measured activation energies of diffusion (as tabulated by Faupel et al., Rev. Mod. Phys., 2003). They were off by a mean of 0.92 eV, or 105% of their measured size, and 20 of the 45 over 0.3 eV had the right sign. No barrier, binding, substitution energy or vacancy's energy was checked by itself.", "known_errors": "Sites differ, and one guest's barriers in one host scatter by a median 60% of their mean. A missed path leaves a barrier too high. Twice as many bowed paths from another seed moved 48 barriers by a mean of 0.000 eV (0.0% of their mean size). Going from the one k-point to the mesh moved 1309 barriers of voids and vacancies by a mean of 0.05 eV (5% of their mean size), and a 3×3×3 mesh then moved 16 voids' barriers by a mean of 0.02 eV (1% of their mean size). VASP's r²SCAN, on the same structures, differed from 23 barriers by a mean of 0.005 eV (0.5% of their mean size). The test of a top's order left 13 voids' barriers unchanged, 12 of them in metallic glasses. Three more, in trial cells of nitrides, gave no comparison, as the repeat found a lower start. No larger cell was tried.", "the_host": {"cells": "3 periodic cells with no surface, chosen from four or five for a low energy and no strong Bragg peak, though so small a cell can be partly ordered or demixed. Learned potentials quenched them from the melt (NEP89, under 1 GPa, at about 10, 40 and 600 K/ps). The learned PET-MAD-S 1.6 annealed each briefly and kept whichever of 270 or more local disturbances, swaps of unlike atoms among them, lowered it, and r²SCAN relaxed it to about zero stress. Such a glass can still settle further, and a deposited film can be more porous, less pure or crystalline.", "atoms_in_a_cell": {"B": 30, "Ru": 78}, "in_r²SCAN_without_spin": {"density_g_cm3": 10.73, "one_cell's_rough_bulk_modulus_GPa": 310, "states_at_the_Fermi_level_per_eV_and_atom": 0.76, "mean_Bader_charges_e": {"B": -0.12, "Ru": 0.05}}}, "over_the_hops": {"on_Ru_sites": {"substitution_energy_eV": {"count": 4, "mean": {"r²SCAN": -0.07, "PBEsol": 0.01, "RPBE": 0.05}, "r²SCAN's_range": [-0.44, 0.5], "r²SCAN's_standard_error": 0.21, "methods'_agreement_beyond_0.05_eV": {"on_each_member's_sign": {"agree": 3, "disagree": 0, "too_close_to_tell": 1}, "on_each_pair's_order": {"agree": 5, "disagree": 0, "too_close_to_tell": 1}}}, "binding_to_the_vacancy_eV": {"count": 3, "mean": {"r²SCAN": 0.22, "PBEsol": 0.24, "RPBE": 0.24}, "r²SCAN's_range": [0.08, 0.34], "r²SCAN's_standard_error": 0.08, "methods'_agreement_beyond_0.05_eV": {"on_each_member's_sign": {"agree": 3, "disagree": 0}, "on_each_pair's_order": {"agree": 1, "disagree": 0, "too_close_to_tell": 2}}}, "barrier_eV": {"count": 3, "mean": {"r²SCAN": 0.47, "PBEsol": 0.47, "RPBE": 0.43}, "r²SCAN's_range": [0.39, 0.51], "r²SCAN's_standard_error": 0.04, "methods'_agreement_beyond_0.05_eV": {"on_each_member's_sign": {"agree": 3, "disagree": 0}, "on_each_pair's_order": {"agree": 2, "disagree": 0, "too_close_to_tell": 1}}}, "activation_over_the_host's_own_atom_eV": {"count": 3, "mean": {"r²SCAN": -0.63, "PBEsol": -0.65, "RPBE": -0.6}, "r²SCAN's_range": [-1.53, -0.1], "r²SCAN's_standard_error": 0.45, "methods'_agreement_beyond_0.05_eV": {"on_each_member's_sign": {"agree": 3, "disagree": 0}, "on_each_pair's_order": {"agree": 3, "disagree": 0}}}}}, "hops": [{"hop": 1, "cell": 1, "between_sites_of": "Ru", "no_barrier": "From both sites the guest relaxed to within 1 Å of one place, so it makes no hop between them.", "no_binding": "The guest's places with and without the vacancy are 2.1 Å apart, so the difference between two sites would count as binding.", "doubts": ["At the start, the guest lies over 1 Å from its place in the hop of the host's own atom."], "substitution_energy_eV": {"r²SCAN": 0.02, "PBEsol": 0.11, "RPBE": 0.14}, "barrier_of_the_host's_own_atom_eV": {"r²SCAN": 0.53, "PBEsol": 0.41, "RPBE": 0.45}, "vacancy's_formation_energy_with_no_guest_eV": {"r²SCAN": 1.32, "PBEsol": 1.59, "RPBE": 1.26}, "in_r²SCAN": {"with_no_vacancy": {"distance_from_the_site_Å": 0.1, "neighbours": {"B": {"count": 3, "shortest_Å": 2.14, "mean_Å": 2.27}, "Ru": {"count": 9, "shortest_Å": 2.58, "mean_Å": 2.71}}, "charge_e": 0.44, "volume_Å³": 10.0, "moment_μB": 0.0}, "at_the_start": {"neighbours": {"Ru": {"count": 11, "shortest_Å": 2.7, "mean_Å": 2.89}}, "charge_e": 0.52, "volume_Å³": 12.4, "moment_μB": 0.0, "atoms_near": "B -0.32 1.58 1.94; Ru -1.35 1.46 -1.83; Ru -1.06 -1.24 -2.23; Ru 1.93 1.70 1.04; Ru 1.81 -1.93 0.99; Ru 1.48 1.86 -1.57; Ru 0.67 -0.27 2.76; Ru -0.18 2.89 0.28; B -1.84 -1.92 1.31; B -0.13 -2.34 1.82; Ru 1.26 -0.51 -2.69; Ru -0.65 -2.94 -0.19; Ru 2.94 -0.21 -0.65; B 1.90 -2.01 -1.23; Ru -2.81 -1.08 -0.31; B -2.25 2.66 -0.38"}}}, {"hop": 2, "cell": 1, "between_sites_of": "Ru", "doubts": ["Some of these results are doubtful; see the notes after them."], "barrier_eV": {"r²SCAN": 0.39, "PBEsol": 0.4, "RPBE": 0.37}, "end_over_start_eV": {"r²SCAN": 0.39, "PBEsol": 0.44, "RPBE": 0.36}, "substitution_energy_eV": {"r²SCAN": -0.35, "PBEsol": -0.22, "RPBE": -0.25}, "binding_to_the_vacancy_eV": {"r²SCAN": 0.08, "PBEsol": 0.21, "RPBE": 0.11}, "activation_over_the_host's_own_atom_eV": {"r²SCAN": -0.25, "PBEsol": -0.38, "RPBE": -0.21}, "barrier_of_the_host's_own_atom_eV": {"r²SCAN": 0.56, "PBEsol": 0.57, "RPBE": 0.46}, "vacancy's_formation_energy_with_no_guest_eV": {"r²SCAN": 1.85, "PBEsol": 2.08, "RPBE": 1.79}, "log10_of_the_hop's_rate_per_s": {"100 °C": {"r²SCAN": 7.6, "PBEsol": 7.4, "RPBE": 7.9, "spread": 0.5}, "400 °C": {"r²SCAN": 10.2, "PBEsol": 10.1, "RPBE": 10.4, "spread": 0.3}}, "in_r²SCAN": {"with_no_vacancy": {"distance_from_the_site_Å": 0.2, "neighbours": {"B": {"count": 1, "shortest_Å": 2.38, "mean_Å": 2.38}, "Ru": {"count": 9, "shortest_Å": 2.55, "mean_Å": 2.68}}, "charge_e": 0.39, "volume_Å³": 10.7, "moment_μB": 0.0}, "at_the_start": {"neighbours": {"B": {"count": 2, "shortest_Å": 2.37, "mean_Å": 2.37}, "Ru": {"count": 8, "shortest_Å": 2.56, "mean_Å": 2.71}}, "charge_e": 0.43, "volume_Å³": 11.8, "moment_μB": 0.0, "atoms_near": "B -1.01 -1.73 -1.26; B -1.62 -0.12 -1.73; Ru 2.21 1.14 -0.61; Ru 0.31 -1.34 2.22; Ru -1.72 0.66 1.88; Ru 0.38 -0.45 -2.58; Ru 1.35 1.32 1.88; Ru -1.91 1.74 -0.78; Ru -2.69 -1.05 -0.09; Ru -0.13 2.97 0.38; B 2.85 -0.41 0.88; B 2.32 -0.94 -2.14; Ru -1.11 -3.11 0.45; Ru 0.40 2.46 -2.33; B -0.22 0.56 3.41; B 2.32 -1.95 1.78"}, "at_the_top": {"neighbours": {"B": {"count": 5, "shortest_Å": 2.25, "mean_Å": 2.35}, "Ru": {"count": 9, "shortest_Å": 2.62, "mean_Å": 2.82}}, "charge_e": 0.63, "volume_Å³": 10.5, "moment_μB": 0.0, "atoms_near": "B 1.04 1.32 1.49; B 0.31 -2.23 -0.29; B 1.12 0.61 -1.97; B -2.27 -0.12 -0.82; B 1.14 -0.44 2.14; Ru -0.95 1.08 -2.20; Ru -1.18 -1.73 -1.69; Ru -0.95 0.31 2.51; Ru 0.78 2.64 -0.21; Ru 2.23 -1.55 0.70; Ru -0.10 -2.18 1.85; Ru 2.74 0.96 -0.71; Ru -2.43 -1.52 0.84; Ru 1.59 -1.43 -2.12; B -2.85 1.45 -1.27"}, "moving_most_across_the_top": "B, 5.1 Å from the guest", "at_the_end": {"neighbours": {"B": {"count": 5, "shortest_Å": 2.26, "mean_Å": 2.35}, "Ru": {"count": 9, "shortest_Å": 2.62, "mean_Å": 2.83}}, "charge_e": 0.63, "volume_Å³": 10.6, "moment_μB": 0.0}, "jump_Å": 2.07, "neighbours_left_behind": 6, "other_atoms_that_moved_over_1_Å": [], "band": [[0.0, 0.0], [0.1, 0.02], [0.5, 0.19], [1.1, 0.37], [1.5, 0.34], [1.8, 0.32], [1.9, 0.32], [2.0, 0.35], [2.1, 0.37], [2.1, 0.37], [2.1, 0.36]], "moved_with_spin": false, "rise_in_the_cell's_pressure_from_start_to_top_GPa": 0.05, "estimated_change_at_a_relaxed_volume_eV": {"barrier": 0.0}}, "notes_on_the_results": {"doubts": ["The motion across the top is chiefly that of other atoms, so the barrier of the hopping atom's own step may differ.", "The end lies under 0.05 eV below the top, on the band or in the single points, so the guest may fall straight back."]}}, {"hop": 3, "cell": 2, "between_sites_of": "Ru", "doubts": ["Some of these results are doubtful; see the notes after them."], "barrier_eV": {"r²SCAN": 0.5, "PBEsol": 0.5, "RPBE": 0.45}, "end_over_start_eV": {"r²SCAN": 0.51, "PBEsol": 0.5, "RPBE": 0.45}, "substitution_energy_eV": {"r²SCAN": -0.44, "PBEsol": -0.36, "RPBE": -0.3}, "binding_to_the_vacancy_eV": {"r²SCAN": 0.24, "PBEsol": 0.27, "RPBE": 0.25}, "activation_over_the_host's_own_atom_eV": {"r²SCAN": -0.1, "PBEsol": -0.11, "RPBE": -0.15}, "barrier_of_the_host's_own_atom_eV": {"r²SCAN": 0.37, "PBEsol": 0.34, "RPBE": 0.35}, "vacancy's_formation_energy_with_no_guest_eV": {"r²SCAN": 1.36, "PBEsol": 1.6, "RPBE": 1.32}, "log10_of_the_hop's_rate_per_s": {"100 °C": {"r²SCAN": 6.1, "PBEsol": 6.1, "RPBE": 6.9, "spread": 0.8}, "400 °C": {"r²SCAN": 9.4, "PBEsol": 9.4, "RPBE": 9.8, "spread": 0.4}}, "in_r²SCAN": {"with_no_vacancy": {"distance_from_the_site_Å": 0.0, "neighbours": {"B": {"count": 1, "shortest_Å": 2.28, "mean_Å": 2.28}, "Ru": {"count": 10, "shortest_Å": 2.48, "mean_Å": 2.66}}, "charge_e": 0.39, "volume_Å³": 10.3, "moment_μB": 0.0}, "at_the_start": {"neighbours": {"B": {"count": 1, "shortest_Å": 2.23, "mean_Å": 2.23}, "Ru": {"count": 9, "shortest_Å": 2.55, "mean_Å": 2.7}}, "charge_e": 0.43, "volume_Å³": 11.4, "moment_μB": 0.0, "atoms_near": "B -1.87 0.71 -0.97; Ru 1.56 -0.68 1.90; Ru -0.42 -2.32 1.08; Ru 2.06 0.30 -1.62; Ru -0.26 1.93 -1.81; Ru 1.58 -2.12 -0.51; Ru -2.56 -0.50 0.77; Ru -1.67 2.08 0.62; Ru 2.09 1.75 0.52; Ru 0.41 1.67 2.36; B 0.09 0.11 -3.02; B -1.82 0.93 2.33; B -2.69 -0.79 -1.34; Ru -0.80 -0.59 3.25"}, "at_the_top": {"neighbours": {"B": {"count": 3, "shortest_Å": 2.2, "mean_Å": 2.31}, "Ru": {"count": 8, "shortest_Å": 2.52, "mean_Å": 2.8}}, "charge_e": 0.58, "volume_Å³": 11.3, "moment_μB": 0.0, "atoms_near": "B -1.44 1.66 0.10; B 0.58 1.01 -2.03; B -2.37 0.22 -0.28; Ru 2.11 -1.22 0.64; Ru 0.03 -1.41 2.18; B -0.29 -0.41 -2.73; Ru -2.09 0.38 1.84; Ru 2.51 1.16 -0.54; Ru 0.21 2.80 -0.73; Ru -0.03 -2.90 0.01; Ru -1.64 1.25 -2.04; Ru 1.85 -0.77 -2.15; Ru -2.37 -2.00 0.83; Ru 1.91 0.23 2.90; Ru -2.79 -1.25 -1.75; Ru -1.16 2.95 1.70"}, "moving_most_across_the_top": "the guest", "at_the_end": {"neighbours": {"B": {"count": 3, "shortest_Å": 2.28, "mean_Å": 2.31}, "Ru": {"count": 9, "shortest_Å": 2.56, "mean_Å": 2.84}}, "charge_e": 0.6, "volume_Å³": 11.0, "moment_μB": 0.0}, "jump_Å": 1.83, "neighbours_left_behind": 4, "other_atoms_that_moved_over_1_Å": [], "band": [[0.0, 0.0], [0.1, 0.03], [0.4, 0.14], [0.7, 0.27], [1.0, 0.42], [1.4, 0.45], [1.5, 0.45], [1.8, 0.45]], "moved_with_spin": false, "rise_in_the_cell's_pressure_from_start_to_top_GPa": 0.04, "estimated_change_at_a_relaxed_volume_eV": {"barrier": 0.0}}, "notes_on_the_results": {"doubts": ["The end lies under 0.05 eV below the top, on the band or in the single points, so the guest may fall straight back."]}}, {"hop": 4, "cell": 3, "between_sites_of": "Ru", "doubts": ["Some of these results are doubtful; see the notes after them."], "barrier_eV": {"r²SCAN": 0.51, "PBEsol": 0.51, "RPBE": 0.49}, "end_over_start_eV": {"r²SCAN": 0.13, "PBEsol": -0.05, "RPBE": 0.08}, "substitution_energy_eV": {"r²SCAN": 0.5, "PBEsol": 0.51, "RPBE": 0.6}, "binding_to_the_vacancy_eV": {"r²SCAN": 0.34, "PBEsol": 0.24, "RPBE": 0.36}, "activation_over_the_host's_own_atom_eV": {"r²SCAN": -1.53, "PBEsol": -1.47, "RPBE": -1.44}, "barrier_of_the_host's_own_atom_eV": {"r²SCAN": 1.7, "PBEsol": 1.74, "RPBE": 1.56}, "vacancy's_formation_energy_with_no_guest_eV": {"r²SCAN": 1.11, "PBEsol": 1.45, "RPBE": 1.13}, "log10_of_the_hop's_rate_per_s": {"100 °C": {"r²SCAN": 5.9, "PBEsol": 5.9, "RPBE": 6.3, "spread": 0.4}, "400 °C": {"r²SCAN": 9.3, "PBEsol": 9.3, "RPBE": 9.5, "spread": 0.2}}, "in_r²SCAN": {"with_no_vacancy": {"distance_from_the_site_Å": 0.3, "neighbours": {"B": {"count": 4, "shortest_Å": 2.2, "mean_Å": 2.34}, "Ru": {"count": 9, "shortest_Å": 2.48, "mean_Å": 2.66}}, "charge_e": 0.49, "volume_Å³": 9.4, "moment_μB": 0.0}, "at_the_start": {"neighbours": {"B": {"count": 3, "shortest_Å": 2.14, "mean_Å": 2.24}, "Ru": {"count": 8, "shortest_Å": 2.52, "mean_Å": 2.74}}, "charge_e": 0.51, "volume_Å³": 10.7, "moment_μB": 0.0, "atoms_near": "B -1.05 0.71 -1.72; B 1.63 1.33 0.82; B 0.07 -1.32 1.93; Ru -1.91 -0.53 1.54; Ru 0.42 2.15 -1.34; Ru 1.30 -1.97 -1.18; Ru 2.14 -0.65 1.39; Ru -0.79 -2.63 0.34; Ru -2.37 -0.96 -1.12; Ru 2.64 0.73 -0.96; B 1.70 -0.44 -2.51; Ru -0.06 2.67 1.53; Ru -0.06 0.46 3.16; B -1.54 2.47 -1.99"}, "at_the_top": {"neighbours": {"B": {"count": 2, "shortest_Å": 2.17, "mean_Å": 2.33}, "Ru": {"count": 5, "shortest_Å": 2.38, "mean_Å": 2.59}}, "charge_e": 0.49, "volume_Å³": 11.8, "moment_μB": 0.0, "atoms_near": "B 0.08 0.05 -2.17; Ru -1.04 -1.50 1.53; Ru 1.42 1.43 -1.42; B 2.34 0.51 0.64; Ru 0.84 1.93 1.46; Ru -1.54 -1.77 -1.17; B 1.06 -2.03 1.50; B -0.60 1.80 -2.13; Ru -1.59 0.82 2.30; Ru 0.85 -0.37 3.01; B -2.99 1.29 0.49; Ru 0.00 3.35 -0.64; Ru 0.04 -3.51 0.28; Ru -1.75 0.09 -3.12; Ru 3.05 -1.40 1.29"}, "moving_most_across_the_top": "the guest", "at_the_end": {"neighbours": {"B": {"count": 3, "shortest_Å": 2.25, "mean_Å": 2.32}, "Ru": {"count": 10, "shortest_Å": 2.66, "mean_Å": 2.82}}, "charge_e": 0.55, "volume_Å³": 10.8, "moment_μB": 0.0}, "jump_Å": 2.44, "neighbours_left_behind": 6, "other_atoms_that_moved_over_1_Å": ["B 1.0"], "band": [[0.0, 0.0], [0.2, 0.11], [0.8, 0.46], [1.2, 0.57], [1.6, 0.51], [2.0, 0.33], [2.3, 0.24], [2.5, 0.2], [2.5, 0.29], [2.4, 0.35], [2.4, 0.23]], "band's_warnings": ["neb_end_point"], "moved_with_spin": false, "rise_in_the_cell's_pressure_from_start_to_top_GPa": 0.23, "estimated_change_at_a_relaxed_volume_eV": {"barrier": 0.0}}, "notes_on_the_results": {"doubts": ["At the start, a host atom lies over 1 Å from its place in the hop of the host's own atom."]}}], "run_times": ["r²SCAN relaxations and elastic bands in our DFT code, for a hop into a vacancy, 4 runs (107 atoms): 33 to 49 s each on one H200.", "searches for lower electronic states, and single points in r²SCAN, PBEsol and RPBE, in our DFT code, 4 runs (107 atoms): 2,518 to 3,201 s each on 16 vCPUs (AMD EPYC, Intel Xeon).", "a search for paths on the learned potential PET-MAD-S 1.6, 4 runs (107 atoms): 59 to 864 s each on 4 vCPUs (AMD EPYC, Intel Xeon).", "r²SCAN relaxations and elastic bands in our DFT code, for a hop into a vacancy, 4 runs (107 atoms): 18 to 54 s each on one H100.", "searches for lower electronic states, and single points in r²SCAN, PBEsol and RPBE, in our DFT code, 10 runs (107 to 108 atoms): 30 to 97 s each on one H100.", "r²SCAN relaxations in our DFT code, of a guest on the host's site, 4 runs (108 atoms): 123 to 252 s each on 8 vCPUs (AMD EPYC 9755).", "r²SCAN relaxation of an element's crystal in our DFT code, 2 runs (2 atoms): 9 to 12 s each on 8 vCPUs (AMD EPYC).", "PBEsol relaxation of an element's crystal in our DFT code, 2 runs (2 atoms): 6 to 9 s each on 8 vCPUs (AMD EPYC).", "RPBE relaxation of an element's crystal in our DFT code, 2 runs (2 atoms): 7 to 8 s each on 8 vCPUs (AMD EPYC).", "searches for lower electronic states, and single points in r²SCAN, PBEsol and RPBE, in our DFT code, 2 runs (108 atoms): 33 to 41 s each on one H200."]}